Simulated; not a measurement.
{"material": "ScNiSi on diamond(110)", "family": "contacts to diamond", "design": {"semiconductor": "diamond", "face": "(110)", "contact": "ScNiSi", "termination": null}, "name": "ScNiSi on diamond(110)", "semiconductor": "diamond", "semiconductor_face": "(110)", "contact": "ScNiSi", "contact_structure": "relaxed from COD 1523283", "contact_space_group": "Pnma", "spin": "none, so any magnetic order is left out", "terminating_element": null, "segregated_element": null, "method": "Periodic cells of alternating semiconductor and contact, each with two interfaces and its own orientation of the contact, which takes the strain. The learned potential PET-MAD chose each cell's endings and arrangement. Our DFT code then relaxed all but the semiconductor's middle in r²SCAN (PAW, 480 eV). A barrier joins r²SCAN's Fermi level to the bulk's HSE06 band edges through the electrostatic potential in that middle, with spin–orbit coupling in the valence edge. It and the interface energy are means of the cell's two interfaces. The interface energy is against the bulk semiconductor and the strained contact, whose strain energy is the learned potential's, at the chemical potentials given, which are in the middle of any range that is left free, and against the pure element for any added atoms. That with no reservoir has each cell at the potentials that favour it least, of those that the two crystals allow. A relaxation has settled once its forces are under 0.12 eV/Å and the next step promises under 0.03 eV, or once they are under 0.35 eV/Å and two steps have gained under 0.03 eV.", "check_against_measurements": {"summary": "This method failed its comparison with measurements on such contacts. Against published hole barriers of 38 contacts on bare or terminated diamond, it was 0.62 eV off (root mean square), and 0.31 eV too high on average. The difference between two contacts or terminations was 0.66 eV off, which ties with the 0.67 eV of predicting none. Compounds and interface energies are unchecked. That comparison came before terminated faces were made to keep their order, and a rerun of most of those cases was no better. The calculated gap is 5.30 eV, against a measured 5.47 (as quoted by Baumann and Nemanich, Journal of Applied Physics 83, 2072, 1998). So these values are this method's, and aren't known to be a real contact's.", "properties": {}}, "notes": ["every interface is clean and at 0 K; the search lets the outer 3 to 4 Å of each crystal mix, which for a reactive metal can take up most or all of the contact, as that may be only 11 Å thick", "the search is short and can miss the lowest arrangement, and the barriers have no image lowering or band bending", "the k-mesh is shifted to leave out the zone's centre, so states at a band's very edge aren't sampled; a negative barrier means that the Fermi level lies in the band, and its size is rough", "VASP supplied the band edges' small steps from the k-mesh to the true extrema, and the spin–orbit shift"], "electron_barrier_eV": 4.33, "hole_barrier_eV": 0.96, "hse06_band_gap_eV": 5.3, "interface_energy_J_per_m2": 3.9, "interface_energy_with_no_reservoir_J_per_m2": 4.52, "values_are": "means over the cells", "cells_without_a_result": 0, "barrier_standard_error_eV": 0.12, "barrier_standard_error_is": "from these cells' scatter", "chemical_potentials_against_the_elements_eV": {"C": 0.0, "Sc": -0.92, "Ni": -0.92, "Si": -0.92}, "cells": [{"contact_face": "(100)", "contact_strains_percent": [3.1, -5.3], "area_angstrom2": 53.8, "formula": "C144Ni20Sc20Si16", "electron_barrier_eV": 4.46, "hole_barrier_eV": 0.84, "interface_energy_J_per_m2": 3.79, "k_mesh": [4, 4, 1], "largest_force_eV_per_angstrom": 0.17, "relaxation_settled": true, "thickest_mixed_layer_angstrom": 0.0, "contact_atoms": 56, "contact_atoms_over_3.6_angstrom_from_the_semiconductors": 40, "structure_from_the_learned_potential": {"lattice_angstrom": [[0.0, 7.121, 0.0], [-7.553, 0.0, 0.0], [-0.638, -0.108, 30.947]], "species": ["Ni", "Ni", "Si", "Si", "Ni", "Si", "Si", "Ni", "Sc", "Sc", "Sc", "Sc", "Ni", "Ni", "C", "C", "C", "C", "C", "C", "C", "C", "C", "C", "C", "C", "C", "C", "C", "C", "C", "C", "C", "C", "C", "C", "C", "C", "C", "C", "C", "C", "C", "C", "C", "C", "C", "C", "C", "C", "C", "C", "C", "C", "C", "C", "C", "C", "C", "C", "C", "C", "C", "C", "C", "C", "C", "C", "C", "C", "C", "C", "C", "C", "C", "C", "C", "C", "C", "C", "C", "C", "C", "C", "C", "C", "C", "C", "C", "C", "C", "C", "C", "C", "C", "C", "C", "C", "C", "C", "C", "C", "C", "C", "C", "C", "C", "C", "C", "C", "C", "C", "C", "C", "C", "C", "C", "C", "C", "C", "C", "C", "C", "C", "C", "C", "C", "C", "C", "C", "C", "C", "C", "C", "C", "C", "C", "C", "C", "C", "C", "C", "C", "C", "C", "C", "C", "C", "C", "C", "C", "C", "C", "C", "C", "C", "C", "C", "Ni", "Ni", "Sc", "Sc", "Sc", "Sc", "Ni", "Si", "Si", "Ni", "Si", "Si", "Ni", "Ni", "Sc", "Sc", "Sc", "Sc", "Ni", "Ni", "Si", "Si", "Si", "Si", "Ni", "Ni", "Sc", "Sc", "Sc", "Sc", "Ni", "Ni", "Si", "Si", "Si", "Si", "Ni", "Ni", "Sc", "Sc", "Sc", "Sc"], "cartesian_positions_angstrom": [[-4.357, 6.255, -11.226], [-0.675, 6.255, -11.216], [-6.291, 0.295, -10.812], [-2.515, 0.48, -10.774], [-6.292, 2.651, -10.367], [-4.395, 3.931, -10.378], [-0.642, 3.919, -10.374], [-2.521, 2.675, -10.192], [-2.518, 5.566, -9.03], [-6.298, 5.332, -8.896], [-0.374, 0.997, -8.708], [-4.658, 0.99, -8.704], [-3.815, 3.553, -8.208], [-1.228, 3.555, -8.204], [-6.297, 1.856, -6.997], [0.006, 6.167, -7.003], [-5.037, 6.172, -7.001], [-3.786, 5.312, -6.939], [-1.25, 5.312, -6.936], [-2.518, 6.167, -6.94], [-3.775, 1.861, -6.881], [-1.259, 1.864, -6.883], [-0.016, 2.662, -6.85], [-5.019, 2.657, -6.857], [-6.29, 5.379, -6.827], [-2.518, 2.677, -6.823], [-5.033, 0.028, -5.728], [-0.0, 0.015, -5.73], [-6.296, 0.891, -5.721], [-2.522, -0.0, -5.71], [-1.263, 0.876, -5.691], [-3.771, 0.879, -5.684], [-6.296, 4.454, -5.647], [-7.546, 3.589, -5.642], [-1.261, 4.446, -5.642], [-3.783, 4.455, -5.642], [-5.044, 3.586, -5.648], [-2.524, 3.592, -5.618], [0.001, 6.248, -4.422], [-5.036, 6.244, -4.428], [-6.3, 1.765, -4.416], [-2.517, 6.243, -4.415], [-1.257, 5.356, -4.404], [-7.545, 2.668, -4.402], [-3.775, 1.772, -4.402], [-3.775, 5.358, -4.4], [-6.296, 5.353, -4.398], [-1.253, 1.774, -4.4], [-5.041, 2.661, -4.404], [-2.518, 2.664, -4.392], [0.0, 0.0, -3.147], [-1.259, 4.451, -3.147], [0.0, 3.561, -3.147], [-1.259, 0.89, -3.147], [-5.036, 0.0, -3.147], [-6.294, 4.451, -3.147], [-5.036, 3.561, -3.147], [-6.294, 0.89, -3.147], [-2.518, 0.0, -3.147], [-3.777, 4.451, -3.147], [-2.518, 3.561, -3.147], [-3.777, 0.89, -3.147], [-6.294, 1.78, -1.888], [0.0, 6.231, -1.888], [-6.294, 5.341, -1.888], [0.0, 2.67, -1.888], [-3.777, 1.78, -1.888], [-5.036, 6.231, -1.888], [-3.777, 5.341, -1.888], [-5.036, 2.67, -1.888], [-1.259, 1.78, -1.888], [-2.518, 6.231, -1.888], [-1.259, 5.341, -1.888], [-2.518, 2.67, -1.888], [-5.036, 3.561, -0.629], [-6.294, 0.89, -0.629], [-5.036, 0.0, -0.629], [-6.294, 4.451, -0.629], [-2.518, 3.561, -0.629], [-3.777, 0.89, -0.629], [-2.518, 0.0, -0.629], [-3.777, 4.451, -0.629], [0.0, 3.561, -0.629], [-1.259, 0.89, -0.629], [0.0, 0.0, -0.629], [-1.259, 4.451, -0.629], [-3.777, 5.341, 0.629], [-5.036, 2.67, 0.629], [-3.777, 1.78, 0.629], [-5.036, 6.231, 0.629], [-1.259, 5.341, 0.629], [-2.518, 2.67, 0.629], [-1.259, 1.78, 0.629], [-2.518, 6.231, 0.629], [-6.294, 5.341, 0.629], [-7.553, 2.67, 0.629], [-6.294, 1.78, 0.629], [-7.553, 6.231, 0.629], [-2.518, 0.0, 1.888], [-3.777, 4.451, 1.888], [-2.518, 3.561, 1.888], [-3.777, 0.89, 1.888], [0.0, 0.0, 1.888], [-1.259, 4.451, 1.888], [0.0, 3.561, 1.888], [-1.259, 0.89, 1.888], [-5.036, 0.0, 1.888], [-6.294, 4.451, 1.888], [-5.036, 3.561, 1.888], [-6.294, 0.89, 1.888], [-1.259, 1.78, 3.147], [-2.518, 6.231, 3.147], [-1.259, 5.341, 3.147], [-2.518, 2.67, 3.147], [-6.294, 1.78, 3.147], [-7.553, 6.231, 3.147], [-6.294, 5.341, 3.147], [-7.553, 2.67, 3.147], [-3.777, 1.78, 3.147], [-5.036, 6.231, 3.147], [-3.777, 5.341, 3.147], [-5.036, 2.67, 3.147], [-5.031, 3.561, 4.397], [-1.254, 0.881, 4.402], [-2.508, 3.566, 4.402], [-6.287, 4.465, 4.41], [0.005, 3.568, 4.402], [-3.774, 4.461, 4.403], [-6.296, 0.881, 4.405], [-5.032, -0.006, 4.415], [-3.772, 0.881, 4.41], [-1.252, 4.459, 4.416], [-2.513, -0.006, 4.42], [0.002, 7.108, 4.419], [-5.031, 2.647, 5.627], [-1.255, 1.785, 5.643], [-0.002, 2.649, 5.644], [-2.504, 2.654, 5.652], [-3.768, 1.79, 5.647], [-6.29, 1.784, 5.649], [-6.282, 5.37, 5.694], [-3.77, 5.364, 5.692], [-5.025, 6.243, 5.716], [-2.512, 6.224, 5.721], [-0.001, 6.213, 5.719], [-1.261, 5.349, 5.71], [-1.251, 0.858, 6.822], [-5.027, 3.56, 6.829], [-7.533, 3.583, 6.853], [-2.52, 3.584, 6.861], [-6.283, 4.376, 6.883], [-3.772, 4.374, 6.886], [-5.025, 0.072, 6.945], [-3.756, 0.92, 6.939], [-6.298, 0.918, 6.941], [-2.503, 0.066, 6.999], [-0.0, 0.063, 6.997], [-1.251, 4.396, 6.996], [-6.315, 2.696, 8.205], [-3.742, 2.693, 8.21], [-2.895, 5.254, 8.708], [-7.176, 5.243, 8.71], [-1.26, 0.919, 8.894], [-5.045, 0.681, 9.036], [-5.036, 3.57, 10.194], [-6.917, 2.328, 10.375], [-3.162, 2.317, 10.38], [-1.267, 3.596, 10.371], [-5.037, 5.765, 10.78], [-1.263, 5.951, 10.81], [-6.881, 7.114, 11.213], [-3.199, 7.116, 11.224], [-6.952, 4.467, 12.185], [-3.126, 4.461, 12.181], [-1.258, 1.653, 12.254], [-5.045, 1.719, 12.295], [-1.268, 6.147, 13.237], [-5.036, 6.146, 13.188], [-6.919, 0.244, 13.608], [-3.162, 0.262, 13.615], [-1.267, 3.799, 14.095], [-5.038, 3.85, 14.093], [-6.918, 2.581, 14.476], [-3.165, 2.579, 14.492], [-6.942, 5.256, 15.442], [-3.138, 5.271, 15.428], [-1.25, 0.885, 15.504], [-5.054, 0.87, 15.519], [-1.276, 3.559, 16.474], [-5.029, 3.561, 16.458], [-6.926, 2.339, 16.852], [-3.155, 2.289, 16.854], [-1.275, 5.893, 17.339], [-5.031, 5.875, 17.333], [-6.926, 7.113, 17.709], [-3.159, 7.113, 17.765], [-6.935, 4.487, 18.693], [-3.149, 4.422, 18.654], [-1.24, 1.674, 18.761], [-5.064, 1.679, 18.766]]}, "structure_relaxed_in_r2scan": {"lattice_angstrom": [[0.0, 7.121, 0.0], [-7.553, 0.0, 0.0], [-0.627, 0.101, 30.869]], "species": ["Ni", "Ni", "Si", "Si", "Ni", "Si", "Si", "Ni", "Sc", "Sc", "Sc", "Sc", "Ni", "Ni", "C", "C", "C", "C", "C", "C", "C", "C", "C", "C", "C", "C", "C", "C", "C", "C", "C", "C", "C", "C", "C", "C", "C", "C", "C", "C", "C", "C", "C", "C", "C", "C", "C", "C", "C", "C", "C", "C", "C", "C", "C", "C", "C", "C", "C", "C", "C", "C", "C", "C", "C", "C", "C", "C", "C", "C", "C", "C", "C", "C", "C", "C", "C", "C", "C", "C", "C", "C", "C", "C", "C", "C", "C", "C", "C", "C", "C", "C", "C", "C", "C", "C", "C", "C", "C", "C", "C", "C", "C", "C", "C", "C", "C", "C", "C", "C", "C", "C", "C", "C", "C", "C", "C", "C", "C", "C", "C", "C", "C", "C", "C", "C", "C", "C", "C", "C", "C", "C", "C", "C", "C", "C", "C", "C", "C", "C", "C", "C", "C", "C", "C", "C", "C", "C", "C", "C", "C", "C", "C", "C", "C", "C", "C", "C", "Ni", "Ni", "Sc", "Sc", "Sc", "Sc", "Ni", "Si", "Si", "Ni", "Si", "Si", "Ni", "Ni", "Sc", "Sc", "Sc", "Sc", "Ni", "Ni", "Si", "Si", "Si", "Si", "Ni", "Ni", "Sc", "Sc", "Sc", "Sc", "Ni", "Ni", "Si", "Si", "Si", "Si", "Ni", "Ni", "Sc", "Sc", "Sc", "Sc"], "cartesian_positions_angstrom": [[-4.355, 6.056, -11.144], [-0.692, 6.056, -11.144], [-6.3, 0.136, -10.799], [-2.525, 0.311, -10.783], [-6.302, 2.482, -10.436], [-4.406, 3.74, -10.328], [-0.642, 3.741, -10.331], [-2.524, 2.51, -10.204], [-2.523, 5.43, -9.013], [-6.3, 5.101, -8.869], [-0.382, 0.816, -8.624], [-4.666, 0.822, -8.623], [-3.778, 3.468, -8.201], [-1.258, 3.466, -8.204], [-6.295, 1.846, -6.989], [0.002, 6.145, -6.982], [-5.04, 6.146, -6.984], [-3.79, 5.298, -6.909], [-1.246, 5.294, -6.91], [-2.516, 6.162, -6.954], [-3.771, 1.882, -6.875], [-1.264, 1.882, -6.876], [-0.012, 2.668, -6.824], [-5.024, 2.666, -6.823], [-6.296, 5.349, -6.814], [-2.517, 2.685, -6.781], [-5.033, -0.001, -5.725], [0.003, 0.004, -5.726], [-6.29, 0.882, -5.718], [-2.516, -0.015, -5.728], [-1.26, 0.858, -5.701], [-3.772, 0.858, -5.7], [-6.296, 4.45, -5.634], [-7.546, 3.584, -5.633], [-1.257, 4.445, -5.641], [-3.781, 4.445, -5.642], [-5.046, 3.584, -5.632], [-2.519, 3.592, -5.608], [0.003, 6.239, -4.418], [-5.037, 6.235, -4.418], [-6.294, 1.767, -4.418], [-2.516, 6.236, -4.415], [-1.254, 5.355, -4.406], [-7.55, 2.657, -4.4], [-3.775, 1.772, -4.414], [-3.777, 5.354, -4.406], [-6.295, 5.352, -4.394], [-1.26, 1.77, -4.414], [-5.039, 2.658, -4.398], [-2.517, 2.662, -4.388], [0.0, 0.0, -3.147], [-1.259, 4.451, -3.147], [0.0, 3.561, -3.147], [-1.259, 0.89, -3.147], [-5.036, 0.0, -3.147], [-6.294, 4.451, -3.147], [-5.036, 3.561, -3.147], [-6.294, 0.89, -3.147], [-2.518, 0.0, -3.147], [-3.777, 4.451, -3.147], [-2.518, 3.561, -3.147], [-3.777, 0.89, -3.147], [-6.294, 1.78, -1.888], [0.0, 6.231, -1.888], [-6.294, 5.341, -1.888], [0.0, 2.67, -1.888], [-3.777, 1.78, -1.888], [-5.036, 6.231, -1.888], [-3.777, 5.341, -1.888], [-5.036, 2.67, -1.888], [-1.259, 1.78, -1.888], [-2.518, 6.231, -1.888], [-1.259, 5.341, -1.888], [-2.518, 2.67, -1.888], [-5.036, 3.561, -0.629], [-6.294, 0.89, -0.629], [-5.036, 0.0, -0.629], [-6.294, 4.451, -0.629], [-2.518, 3.561, -0.629], [-3.777, 0.89, -0.629], [-2.518, 0.0, -0.629], [-3.777, 4.451, -0.629], [0.0, 3.561, -0.629], [-1.259, 0.89, -0.629], [0.0, 0.0, -0.629], [-1.259, 4.451, -0.629], [-3.777, 5.341, 0.629], [-5.036, 2.67, 0.629], [-3.777, 1.78, 0.629], [-5.036, 6.231, 0.629], [-1.259, 5.341, 0.629], [-2.518, 2.67, 0.629], [-1.259, 1.78, 0.629], [-2.518, 6.231, 0.629], [-6.294, 5.341, 0.629], [-7.553, 2.67, 0.629], [-6.294, 1.78, 0.629], [-7.553, 6.231, 0.629], [-2.518, 0.0, 1.888], [-3.777, 4.451, 1.888], [-2.518, 3.561, 1.888], [-3.777, 0.89, 1.888], [0.0, 0.0, 1.888], [-1.259, 4.451, 1.888], [0.0, 3.561, 1.888], [-1.259, 0.89, 1.888], [-5.036, 0.0, 1.888], [-6.294, 4.451, 1.888], [-5.036, 3.561, 1.888], [-6.294, 0.89, 1.888], [-1.259, 1.78, 3.147], [-2.518, 6.231, 3.147], [-1.259, 5.341, 3.147], [-2.518, 2.67, 3.147], [-6.294, 1.78, 3.147], [-7.553, 6.231, 3.147], [-6.294, 5.341, 3.147], [-7.553, 2.67, 3.147], [-3.777, 1.78, 3.147], [-5.036, 6.231, 3.147], [-3.777, 5.341, 3.147], [-5.036, 2.67, 3.147], [-5.032, 3.568, 4.388], [-1.261, 0.883, 4.397], [-2.513, 3.574, 4.399], [-6.289, 4.46, 4.413], [0.002, 3.573, 4.4], [-3.776, 4.46, 4.413], [-6.301, 0.879, 4.406], [-5.039, -0.001, 4.413], [-3.776, 0.878, 4.406], [-1.255, 4.463, 4.421], [-2.517, -0.004, 4.417], [-0.006, 7.117, 4.418], [-5.035, 2.638, 5.609], [-1.258, 1.784, 5.638], [-0.008, 2.649, 5.635], [-2.51, 2.647, 5.633], [-3.773, 1.785, 5.642], [-6.298, 1.787, 5.642], [-6.291, 5.373, 5.698], [-3.781, 5.374, 5.698], [-5.036, 6.248, 5.726], [-2.517, 6.23, 5.725], [0.001, 6.232, 5.726], [-1.258, 5.35, 5.721], [-1.259, 0.883, 6.816], [-5.036, 3.547, 6.78], [-7.54, 3.567, 6.825], [-2.532, 3.566, 6.823], [-6.288, 4.352, 6.876], [-3.784, 4.351, 6.876], [-5.037, 0.07, 6.953], [-3.764, 0.934, 6.91], [-6.309, 0.936, 6.91], [-2.514, 0.086, 6.984], [-0.004, 0.086, 6.985], [-1.26, 4.384, 6.991], [-6.296, 2.765, 8.203], [-3.777, 2.762, 8.203], [-2.897, 5.411, 8.624], [-7.184, 5.406, 8.625], [-1.261, 1.121, 8.871], [-5.042, 0.797, 9.013], [-5.038, 3.71, 10.208], [-6.921, 2.481, 10.33], [-3.158, 2.478, 10.331], [-1.264, 3.735, 10.44], [-5.039, 5.91, 10.782], [-1.264, 6.08, 10.804], [-6.873, 7.285, 11.134], [-3.208, 7.286, 11.136], [-6.937, 4.604, 12.177], [-3.144, 4.6, 12.176], [-1.262, 1.737, 12.204], [-5.041, 1.769, 12.251], [-1.264, 6.177, 13.318], [-5.039, 6.197, 13.258], [-6.928, 0.321, 13.557], [-3.151, 0.321, 13.555], [-1.263, 3.875, 14.074], [-5.041, 3.89, 14.064], [-6.927, 2.631, 14.412], [-3.153, 2.629, 14.421], [-6.924, 5.332, 15.407], [-3.156, 5.33, 15.4], [-1.266, 0.973, 15.464], [-5.036, 0.976, 15.47], [-1.264, 3.673, 16.46], [-5.037, 3.676, 16.451], [-6.928, 2.43, 16.797], [-3.151, 2.412, 16.807], [-1.264, 5.985, 17.307], [-5.039, 5.986, 17.31], [-6.928, 7.248, 17.566], [-3.152, 7.229, 17.622], [-6.927, 4.572, 18.664], [-3.151, 4.537, 18.617], [-1.252, 1.713, 18.695], [-5.05, 1.718, 18.696]]}}, {"contact_face": "(110)", "contact_strains_percent": [3.1, 0.0], "area_angstrom2": 53.8, "formula": "C178Ni13Sc16Si14", "electron_barrier_eV": 4.21, "hole_barrier_eV": 1.09, "interface_energy_J_per_m2": 4.01, "rough_electron_barriers_at_the_semiconductors_upper_and_lower_faces_from_the_field_in_its_middle_eV": [4.32, 4.1], "k_mesh": [4, 4, 1], "largest_force_eV_per_angstrom": 0.333, "relaxation_settled": true, "thickest_mixed_layer_angstrom": 0.0, "contact_atoms": 43, "contact_atoms_over_3.6_angstrom_from_the_semiconductors": 24, "structure_from_the_learned_potential": {"lattice_angstrom": [[0.0, 7.121, 0.0], [-7.553, 0.0, 0.0], [-3.156, -2.071, 31.151]], "species": ["Ni", "Si", "Si", "Ni", "Sc", "Sc", "Ni", "Si", "Ni", "Si", "Sc", "Sc", "C", "C", "C", "C", "C", "C", "C", "C", "C", "C", "C", "C", "C", "C", "C", "C", "C", "C", "C", "C", "C", "C", "C", "C", "C", "C", "C", "C", "C", "C", "C", "C", "C", "C", "C", "C", "C", "C", "C", "C", "C", "C", "C", "C", "C", "C", "C", "C", "C", "C", "C", "C", "C", "C", "C", "C", "C", "C", "C", "C", "C", "C", "C", "C", "C", "C", "C", "C", "C", "C", "C", "C", "C", "C", "C", "C", "C", "C", "C", "C", "C", "C", "C", "C", "C", "C", "C", "C", "C", "C", "C", "C", "C", "C", "C", "C", "C", "C", "C", "C", "C", "C", "C", "C", "C", "C", "C", "C", "C", "C", "C", "C", "C", "C", "C", "C", "C", "C", "C", "C", "C", "C", "C", "C", "C", "C", "C", "C", "C", "C", "C", "C", "C", "C", "C", "C", "C", "C", "C", "C", "C", "C", "C", "C", "C", "C", "C", "C", "C", "C", "C", "C", "C", "C", "C", "C", "C", "C", "C", "C", "C", "C", "C", "C", "C", "C", "C", "C", "C", "C", "C", "C", "C", "C", "C", "C", "C", "C", "Sc", "Si", "Ni", "Sc", "Si", "Sc", "Sc", "Ni", "Si", "Ni", "Si", "Sc", "Sc", "Ni", "Si", "Si", "Ni", "Sc", "Sc", "Ni", "Si", "Si", "Ni", "Sc", "Sc", "Ni", "Si", "Si", "Ni", "Sc", "Sc"], "cartesian_positions_angstrom": [[-1.867, 1.807, -11.673], [-5.914, 5.716, -11.673], [-2.548, 4.196, -11.515], [-6.636, 0.925, -11.276], [-0.149, 3.619, -10.782], [-3.886, 7.23, -10.346], [-4.296, 4.759, -10.294], [-0.918, 0.454, -9.961], [-1.937, 5.534, -9.711], [-5.855, 2.265, -9.473], [-2.624, 2.758, -9.06], [-6.394, 5.581, -8.995], [-0.156, 3.44, -8.292], [-1.036, 4.503, -8.305], [-4.158, 4.5, -8.334], [-4.941, 3.382, -8.211], [-3.758, 0.837, -8.186], [-2.496, 7.08, -8.199], [-5.026, 0.061, -8.152], [-6.26, 0.967, -8.12], [-7.546, 0.143, -8.134], [-1.278, 0.889, -8.1], [-7.552, 2.7, -6.949], [-3.821, 5.306, -7.0], [-2.531, 6.156, -6.986], [-1.253, 5.318, -6.965], [-3.747, 1.782, -6.912], [-5.04, 2.662, -6.888], [-7.554, 6.236, -6.916], [-1.288, 1.824, -6.91], [-6.293, 1.813, -6.87], [-5.058, 6.233, -6.922], [-6.31, 5.407, -6.835], [-2.525, 2.651, -6.849], [-7.553, 3.578, -5.682], [-6.293, 4.463, -5.679], [-3.788, 4.446, -5.693], [-2.529, 3.566, -5.679], [-1.258, 4.447, -5.687], [-2.526, 7.088, -5.687], [-5.028, 3.565, -5.662], [-6.302, 0.904, -5.639], [-3.776, 0.866, -5.655], [-1.268, 0.879, -5.657], [-5.036, 0.012, -5.648], [-0.012, 0.025, -5.647], [-0.0, 2.674, -4.417], [-3.78, 5.344, -4.422], [-1.257, 5.34, -4.414], [-3.77, 1.781, -4.403], [-5.035, 2.672, -4.404], [-2.517, 6.222, -4.415], [-7.556, 6.235, -4.406], [-1.264, 1.783, -4.409], [-6.296, 1.787, -4.391], [-5.04, 6.231, -4.405], [-6.3, 5.34, -4.396], [-2.518, 2.678, -4.398], [0.0, 0.0, -3.147], [-1.259, 4.451, -3.147], [0.0, 3.561, -3.147], [-1.259, 0.89, -3.147], [-5.036, 0.0, -3.147], [-6.294, 4.451, -3.147], [-5.036, 3.561, -3.147], [-6.294, 0.89, -3.147], [-2.518, 0.0, -3.147], [-3.777, 4.451, -3.147], [-2.518, 3.561, -3.147], [-3.777, 0.89, -3.147], [-6.294, 1.78, -1.888], [0.0, 6.231, -1.888], [-6.294, 5.341, -1.888], [0.0, 2.67, -1.888], [-3.777, 1.78, -1.888], [-5.036, 6.231, -1.888], [-3.777, 5.341, -1.888], [-5.036, 2.67, -1.888], [-1.259, 1.78, -1.888], [-2.518, 6.231, -1.888], [-1.259, 5.341, -1.888], [-2.518, 2.67, -1.888], [-5.036, 3.561, -0.629], [-6.294, 0.89, -0.629], [-5.036, 0.0, -0.629], [-6.294, 4.451, -0.629], [-2.518, 3.561, -0.629], [-3.777, 0.89, -0.629], [-2.518, 0.0, -0.629], [-3.777, 4.451, -0.629], [0.0, 3.561, -0.629], [-1.259, 0.89, -0.629], [0.0, 0.0, -0.629], [-1.259, 4.451, -0.629], [-3.777, 5.341, 0.629], [-5.036, 2.67, 0.629], [-3.777, 1.78, 0.629], [-5.036, 6.231, 0.629], [-1.259, 5.341, 0.629], [-2.518, 2.67, 0.629], [-1.259, 1.78, 0.629], [-2.518, 6.231, 0.629], [-6.294, 5.341, 0.629], [-7.553, 2.67, 0.629], [-6.294, 1.78, 0.629], [-7.553, 6.231, 0.629], [-2.518, 0.0, 1.888], [-3.777, 4.451, 1.888], [-2.518, 3.561, 1.888], [-3.777, 0.89, 1.888], [0.0, 0.0, 1.888], [-1.259, 4.451, 1.888], [0.0, 3.561, 1.888], [-1.259, 0.89, 1.888], [-5.036, 0.0, 1.888], [-6.294, 4.451, 1.888], [-5.036, 3.561, 1.888], [-6.294, 0.89, 1.888], [-1.259, 1.78, 3.147], [-2.518, 6.231, 3.147], [-1.259, 5.341, 3.147], [-2.518, 2.67, 3.147], [-6.294, 1.78, 3.147], [-7.553, 6.231, 3.147], [-6.294, 5.341, 3.147], [-7.553, 2.67, 3.147], [-3.777, 1.78, 3.147], [-5.036, 6.231, 3.147], [-3.777, 5.341, 3.147], [-5.036, 2.67, 3.147], [-2.516, 0.0, 4.4], [-3.778, 4.448, 4.402], [-1.257, 0.892, 4.401], [-7.552, -0.001, 4.407], [-7.549, 3.561, 4.409], [-2.516, 3.56, 4.406], [-5.041, 3.566, 4.402], [-6.295, 0.891, 4.409], [-1.256, 4.449, 4.407], [-5.037, -0.001, 4.409], [-6.296, 4.456, 4.408], [-3.778, 0.888, 4.403], [-2.52, 6.23, 5.65], [-3.782, 5.341, 5.658], [-1.258, 1.781, 5.652], [0.004, 6.23, 5.668], [-2.52, 2.668, 5.659], [-6.289, 5.341, 5.671], [-5.035, 2.673, 5.661], [0.001, 2.671, 5.669], [-6.293, 1.781, 5.667], [-1.257, 5.343, 5.663], [-3.78, 1.779, 5.66], [-5.037, 6.239, 5.677], [-1.258, 0.896, 6.904], [-2.521, -0.004, 6.905], [-2.514, 3.556, 6.909], [-3.779, 4.448, 6.913], [-5.032, 3.564, 6.92], [-6.293, 4.45, 6.931], [-7.546, 0.006, 6.924], [-1.255, 4.454, 6.925], [-3.778, 0.896, 6.929], [-0.006, 3.561, 6.934], [-6.292, 0.902, 6.932], [-5.036, 0.009, 6.945], [-2.521, 6.215, 8.143], [-1.26, 1.78, 8.169], [-2.53, 2.656, 8.168], [-3.79, 5.35, 8.169], [-6.306, 5.348, 8.187], [-1.254, 5.353, 8.188], [-3.779, 1.781, 8.202], [-7.533, 6.214, 8.199], [-5.032, 2.675, 8.204], [-0.017, 2.672, 8.21], [-6.286, 1.811, 8.195], [-5.04, 6.229, 8.219], [-1.211, 0.797, 9.331], [-2.56, 3.588, 9.362], [-2.488, 7.098, 9.399], [-6.352, 4.43, 9.432], [-7.508, 0.038, 9.417], [-3.762, 4.429, 9.432], [-5.102, 3.59, 9.443], [-6.255, 0.924, 9.454], [-1.336, 4.433, 9.466], [-3.743, 0.88, 9.482], [-0.042, 3.593, 9.495], [-5.003, 0.046, 9.519], [-2.026, 2.034, 10.78], [-2.45, 5.776, 10.801], [-6.398, 2.469, 10.886], [-5.138, 5.212, 11.057], [-7.445, 0.054, 11.38], [-4.67, 0.94, 11.754], [-0.476, 4.365, 11.952], [-1.811, 6.977, 12.668], [-5.691, 3.45, 12.932], [-6.345, 6.003, 13.14], [-2.522, 2.172, 13.293], [-7.348, 1.452, 13.772], [-3.431, 4.988, 13.709], [-4.532, 2.286, 14.443], [-0.853, 5.737, 14.431], [-5.076, 0.028, 14.678], [-1.477, 3.424, 14.918], [-6.251, 4.324, 15.483], [-2.444, 0.7, 15.522], [-7.147, 6.931, 16.027], [-3.596, 3.561, 16.11], [-0.271, 2.15, 16.451], [-4.303, 5.906, 16.513], [-5.196, 1.401, 17.084], [-1.426, 5.024, 17.092], [-2.326, 2.37, 17.692], [-6.374, 5.709, 17.9], [-3.04, 0.004, 18.076], [-7.057, 3.373, 18.254], [-4.194, 4.276, 18.743], [-0.434, 0.725, 18.873]]}, "structure_relaxed_in_r2scan": {"lattice_angstrom": [[0.0, 7.121, 0.0], [-7.553, 0.0, 0.0], [-3.049, -2.09, 31.14]], "species": ["Ni", "Si", "Si", "Ni", "Sc", "Sc", "Ni", "Si", "Ni", "Si", "Sc", "Sc", "C", "C", "C", "C", "C", "C", "C", "C", "C", "C", "C", "C", "C", "C", "C", "C", "C", "C", "C", "C", "C", "C", "C", "C", "C", "C", "C", "C", "C", "C", "C", "C", "C", "C", "C", "C", "C", "C", "C", "C", "C", "C", "C", "C", "C", "C", "C", "C", "C", "C", "C", "C", "C", "C", "C", "C", "C", "C", "C", "C", "C", "C", "C", "C", "C", "C", "C", "C", "C", "C", "C", "C", "C", "C", "C", "C", "C", "C", "C", "C", "C", "C", "C", "C", "C", "C", "C", "C", "C", "C", "C", "C", "C", "C", "C", "C", "C", "C", "C", "C", "C", "C", "C", "C", "C", "C", "C", "C", "C", "C", "C", "C", "C", "C", "C", "C", "C", "C", "C", "C", "C", "C", "C", "C", "C", "C", "C", "C", "C", "C", "C", "C", "C", "C", "C", "C", "C", "C", "C", "C", "C", "C", "C", "C", "C", "C", "C", "C", "C", "C", "C", "C", "C", "C", "C", "C", "C", "C", "C", "C", "C", "C", "C", "C", "C", "C", "C", "C", "C", "C", "C", "C", "C", "C", "C", "C", "C", "C", "Sc", "Si", "Ni", "Sc", "Si", "Sc", "Sc", "Ni", "Si", "Ni", "Si", "Sc", "Sc", "Ni", "Si", "Si", "Ni", "Sc", "Sc", "Ni", "Si", "Si", "Ni", "Sc", "Sc", "Ni", "Si", "Si", "Ni", "Sc", "Sc"], "cartesian_positions_angstrom": [[-1.912, 1.811, -11.673], [-5.97, 5.711, -11.682], [-2.648, 4.166, -11.559], [-6.73, 0.975, -11.275], [-0.215, 3.679, -10.953], [-3.953, 7.184, -10.366], [-4.364, 4.747, -10.298], [-0.982, 0.366, -9.954], [-2.022, 5.434, -9.703], [-6.082, 2.398, -9.387], [-2.602, 2.741, -9.055], [-6.436, 5.522, -8.981], [-0.106, 3.455, -8.262], [-1.046, 4.481, -8.303], [-4.105, 4.506, -8.322], [-4.949, 3.423, -8.194], [-3.761, 0.846, -8.198], [-2.508, 7.094, -8.178], [-5.048, 0.075, -8.187], [-6.28, 0.976, -8.114], [-7.55, 0.134, -8.14], [-1.29, 0.881, -8.116], [-7.546, 2.684, -6.927], [-3.816, 5.317, -7.004], [-2.526, 6.157, -6.995], [-1.252, 5.3, -6.969], [-3.75, 1.784, -6.918], [-5.028, 2.67, -6.883], [-7.556, 6.235, -6.926], [-1.285, 1.817, -6.908], [-6.288, 1.81, -6.86], [-5.058, 6.245, -6.936], [-6.305, 5.409, -6.828], [-2.524, 2.656, -6.851], [-7.558, 3.579, -5.677], [-6.298, 4.463, -5.669], [-3.793, 4.451, -5.699], [-2.531, 3.571, -5.676], [-1.263, 4.447, -5.685], [-2.528, 7.091, -5.692], [-5.037, 3.569, -5.657], [-6.297, 0.894, -5.642], [-3.772, 0.875, -5.662], [-1.27, 0.872, -5.661], [-5.03, 0.011, -5.652], [-0.009, 0.012, -5.651], [-0.003, 2.676, -4.414], [-3.775, 5.34, -4.423], [-1.266, 5.338, -4.415], [-3.773, 1.784, -4.404], [-5.038, 2.671, -4.402], [-2.519, 6.23, -4.417], [-7.562, 6.228, -4.404], [-1.262, 1.781, -4.408], [-6.299, 1.783, -4.394], [-5.033, 6.228, -4.407], [-6.298, 5.345, -4.395], [-2.517, 2.675, -4.4], [0.0, 0.0, -3.147], [-1.259, 4.451, -3.147], [0.0, 3.561, -3.147], [-1.259, 0.89, -3.147], [-5.036, 0.0, -3.147], [-6.294, 4.451, -3.147], [-5.036, 3.561, -3.147], [-6.294, 0.89, -3.147], [-2.518, 0.0, -3.147], [-3.777, 4.451, -3.147], [-2.518, 3.561, -3.147], [-3.777, 0.89, -3.147], [-6.294, 1.78, -1.888], [0.0, 6.231, -1.888], [-6.294, 5.341, -1.888], [0.0, 2.67, -1.888], [-3.777, 1.78, -1.888], [-5.036, 6.231, -1.888], [-3.777, 5.341, -1.888], [-5.036, 2.67, -1.888], [-1.259, 1.78, -1.888], [-2.518, 6.231, -1.888], [-1.259, 5.341, -1.888], [-2.518, 2.67, -1.888], [-5.036, 3.561, -0.629], [-6.294, 0.89, -0.629], [-5.036, 0.0, -0.629], [-6.294, 4.451, -0.629], [-2.518, 3.561, -0.629], [-3.777, 0.89, -0.629], [-2.518, 0.0, -0.629], [-3.777, 4.451, -0.629], [0.0, 3.561, -0.629], [-1.259, 0.89, -0.629], [0.0, 0.0, -0.629], [-1.259, 4.451, -0.629], [-3.777, 5.341, 0.629], [-5.036, 2.67, 0.629], [-3.777, 1.78, 0.629], [-5.036, 6.231, 0.629], [-1.259, 5.341, 0.629], [-2.518, 2.67, 0.629], [-1.259, 1.78, 0.629], [-2.518, 6.231, 0.629], [-6.294, 5.341, 0.629], [-7.553, 2.67, 0.629], [-6.294, 1.78, 0.629], [-7.553, 6.231, 0.629], [-2.518, 0.0, 1.888], [-3.777, 4.451, 1.888], [-2.518, 3.561, 1.888], [-3.777, 0.89, 1.888], [0.0, 0.0, 1.888], [-1.259, 4.451, 1.888], [0.0, 3.561, 1.888], [-1.259, 0.89, 1.888], [-5.036, 0.0, 1.888], [-6.294, 4.451, 1.888], [-5.036, 3.561, 1.888], [-6.294, 0.89, 1.888], [-1.259, 1.78, 3.147], [-2.518, 6.231, 3.147], [-1.259, 5.341, 3.147], [-2.518, 2.67, 3.147], [-6.294, 1.78, 3.147], [-7.553, 6.231, 3.147], [-6.294, 5.341, 3.147], [-7.553, 2.67, 3.147], [-3.777, 1.78, 3.147], [-5.036, 6.231, 3.147], [-3.777, 5.341, 3.147], [-5.036, 2.67, 3.147], [-2.518, -0.002, 4.405], [-3.779, 4.448, 4.403], [-1.259, 0.889, 4.399], [-7.552, 0.001, 4.405], [-7.552, 3.561, 4.407], [-2.515, 3.564, 4.401], [-5.037, 3.559, 4.408], [-6.294, 0.89, 4.408], [-1.255, 4.453, 4.409], [-5.032, 0.005, 4.409], [-6.293, 4.451, 4.407], [-3.773, 0.893, 4.409], [-2.517, 6.23, 5.663], [-3.777, 5.343, 5.658], [-1.252, 1.78, 5.652], [0.013, 6.232, 5.667], [-2.514, 2.669, 5.653], [-6.286, 5.338, 5.67], [-5.034, 2.668, 5.669], [0.007, 2.669, 5.666], [-6.289, 1.778, 5.669], [-1.25, 5.349, 5.666], [-3.775, 1.782, 5.67], [-5.034, 6.235, 5.674], [-1.251, 0.886, 6.901], [-2.519, 0.005, 6.911], [-2.514, 3.56, 6.907], [-3.776, 4.45, 6.916], [-5.028, 3.566, 6.925], [-6.29, 4.447, 6.928], [-7.546, -0.003, 6.929], [-1.257, 4.452, 6.924], [-3.781, 0.891, 6.933], [-0.004, 3.565, 6.931], [-6.296, 0.896, 6.937], [-5.038, 0.007, 6.945], [-2.517, 6.215, 8.148], [-1.254, 1.788, 8.148], [-2.521, 2.668, 8.161], [-3.784, 5.345, 8.18], [-6.298, 5.346, 8.196], [-1.256, 5.351, 8.191], [-3.77, 1.793, 8.202], [-7.536, 6.21, 8.207], [-5.033, 2.672, 8.203], [-0.013, 2.676, 8.2], [-6.289, 1.811, 8.196], [-5.033, 6.237, 8.228], [-1.209, 0.798, 9.288], [-2.544, 3.572, 9.385], [-2.49, 7.126, 9.388], [-6.348, 4.412, 9.406], [-7.513, 0.044, 9.408], [-3.755, 4.398, 9.425], [-5.095, 3.581, 9.428], [-6.271, 0.923, 9.438], [-1.333, 4.442, 9.458], [-3.734, 0.897, 9.456], [-0.036, 3.582, 9.495], [-5.004, 0.069, 9.511], [-1.986, 1.982, 10.777], [-2.448, 5.82, 10.788], [-6.55, 2.354, 10.962], [-5.127, 5.239, 10.956], [-7.384, 0.041, 11.372], [-4.67, 0.998, 11.687], [-0.461, 4.412, 11.82], [-1.778, 6.969, 12.671], [-5.709, 3.459, 12.89], [-6.281, 5.923, 13.12], [-2.522, 2.159, 13.3], [-7.328, 1.409, 13.753], [-3.431, 4.961, 13.679], [-4.538, 2.264, 14.412], [-0.792, 5.727, 14.382], [-5.074, -0.034, 14.655], [-1.406, 3.454, 14.825], [-6.186, 4.321, 15.476], [-2.451, 0.673, 15.498], [-7.199, 6.958, 16.022], [-3.518, 3.524, 16.052], [-0.29, 2.157, 16.412], [-4.218, 5.83, 16.458], [-5.159, 1.371, 17.038], [-1.367, 4.995, 17.075], [-2.327, 2.344, 17.687], [-6.325, 5.722, 17.863], [-3.018, -0.054, 18.033], [-7.03, 3.356, 18.194], [-4.179, 4.278, 18.705], [-0.407, 0.699, 18.817]]}}], "notes_on_the_results": {"notes": ["the search could add or remove atoms at the chemical potentials given, as if from a reservoir, and the interface energy includes what that gained; had the two crystals been their only source, with pure elements left over, the same cells would give 4.52 J/m², or less if those elements reacted in turn"]}, "run_times": ["structure search with the learned potential PET-MAD, 2 runs (200 to 221 atoms): 1,037 to 1,555 s each on 16 vCPUs (AMD EPYC).", "r²SCAN relaxation in our DFT code, 2 runs (200 to 221 atoms): 508 to 512 s each on 16 vCPUs (AMD EPYC, Intel Xeon).", "r²SCAN single point in our DFT code (200 atoms): 498 s on 16 vCPUs (AMD EPYC).", "r²SCAN single point in our DFT code (221 atoms): 128 s on 16 vCPUs (AMD EPYC)."]}